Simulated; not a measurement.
{"fragment": "Ru(cyclo[C(CH(CH2)(CH3))CHCHC(CH3)CHCH])", "formula": "RuC10H13", "face": "Ru(10-15)", "about": "Part of a network of reactions for the thermal atomic layer deposition of Ru on itself. The slab was cut from the crystal at rev-vdW-DF2's lattice (a = 2.711, c = 4.276 Å), and is 7.2 Å thick, with its lowest 50% of atoms held. It has narrow (0001) terraces, between steps of both close-packed sorts. In rev-vdW-DF2's tests of this slab with Cl, CO and an adatom, a finer k-mesh than the energies' moved an energy of adsorption by up to 0.01 eV (0.6%), a wider cell (where the site was the same) by 0.01 eV (0.6%), and more held layers by 0.13 eV (7.0%), where the percentages are of those energies' mean size.", "method": "Plane-wave PAW DFT. rev-vdW-DF2 made the structures and vibrations, from starts that learned potentials proposed, and r²SCAN+rVV10, optB88-vdW and RPBE are single points on those structures. optB88-vdW is close kin to rev-vdW-DF2, so their agreement shows little, and RPBE has no dispersion, so it binds large fragments too weakly. A star marks what is adsorbed. Each fragment is alone in its cell on a clean face, where a film that grows is crowded and rough. Energies are electronic, with no zero-point energy unless they say so. The slab is Ru100, with its lowest 50 atoms held, in a cell of 1.69 nm² by 25 Å, with a dipole correction. Its k-mesh is 2×2 shifted for structures and 2×2 shifted for energies, which are extrapolated from a Gaussian smearing of 0.2 eV. Each energy had a search for lower electronic states. rev-vdW-DF2's also tested for a magnet, and the other methods have spin only where it found one. Free molecules and solids were relaxed in rev-vdW-DF2 too, in cells and meshes of their own, and each method has one cutoff for them and the slab. Atoms count as bonded within 1.22 times the sum of their covalent radii plus 0.1 Å, and hollows of different stacking aren't told apart. Wavenumbers are with the slab held still, so by the reduced mass the stretch of a bond to one of its atoms is too low, by up to about half where that atom is much the lighter.", "search": "The learned potential PET-MAD relaxed 112 starts, which were made by docking it at random sites. It then tried 96 changes to the lowest. Another learned potential relaxed 144 more starts. DFT relaxed 5 of the proposed structures. Its state came from none of those searches' starts, but from a second search or a saddle's descent.", "known_errors": ["Against 9 binding energies of H, O and small molecules on Ru, Rh and Ir, derived from measurements, the mean absolute error was 0.33 eV (29% of the mean size) in rev-vdW-DF2, 0.49 (43%) in r²SCAN+rVV10, 0.33 (29%) in optB88-vdW and 0.29 (25%) in RPBE. In rev-vdW-DF2, all of them were too strong. RPBE's error is mostly that of NH₃ and two alkanes, which it binds too weakly or not at all. In rev-vdW-DF2, 7 differences between them of over 0.2 eV (0.61 on average) were 25% off, and 100% had the right sign. So rev-vdW-DF2 missed our pass mark (0.2 eV and 25%, with differences under 50% off and 85% right in sign). Trends between faces are barely tested. No measured case had a halogen, a precursor or a large ligand, or was on Mo or a compound.", "In all 26 whole reactions that were checked against tabulated enthalpies (of metal halides, carbonyls and RuO₄), all four methods put the way from the gaseous precursor to the film too far uphill, by a mean 1.6 to 1.9 eV a molecule (47% to 57% of the mean size). Their spread doesn't show this error, and how it's shared among the steps is unknown.", "A random 75 early fragments were searched again, about three times as hard and from another seed. In rev-vdW-DF2 that found a state over 0.1 eV lower (3% of a mean formation energy) in 6 of them, by at most 0.8 eV. The larger ones among them had had about 50 to 65 starts on PET-MAD, where later ones have 112."], "first_starts_that_became_something_else_on_PET-MAD": {"Ru([CH3][C]1[CH][CH][C]2([CH][CH]1)[CH2][CH]2[CH3])*": 3, "Ru([CH3][CH]1[CH2][C]2([CH3])[CH][CH][C]1[CH][CH]2)*": 2, "Ru([CH3][C]1[CH][CH][C]2[CH][CH]1[CH2][CH]2[CH3])*": 2, "Ru(cyclo[C(CH(CH)(CH3))CHCHC(CH3)CHCH])* + H*": 2, "others": 4}, "formation_energy_eV": {"reaction": "Ru(solid) + 10 CH4(g) → Ru(cyclo[C(CH(CH2)(CH3))CHCHC(CH3)CHCH])* + 13.5 H2(g)", "rev-vdW-DF2": 6.21, "r²SCAN+rVV10": 6.98, "optB88-vdW": 6.22, "RPBE": 9.79, "range": "3.58 eV, 49% of their mean size (0.77 eV without RPBE)", "signs": "agree"}, "in_rev-vdW-DF2": {"bonded": "Ru to 5 Ru; C to 1 Ru (×5)", "bonds_to_the_slab_Å": {"Ru1–Ru(s)": [2.46, 2.49, 2.52, 2.76, 2.79], "C2–Ru(s)": [2.1], "C11–Ru(s)": [2.25], "C16–Ru(s)": [2.29], "C21–Ru(s)": [2.22], "C23–Ru(s)": [2.32]}, "own_bonds_Å": {"C2–C5": 1.54, "C5–C7": 1.53, "C5–C11": 1.53, "Ru1–C12": 2.31, "C11–C12": 1.45, "Ru1–C14": 2.18, "C12–C14": 1.42, "C14–C16": 1.45, "C16–C17": 1.51, "C16–C21": 1.43, "C11–C23": 1.43, "C21–C23": 1.46}, "bader_charge_e": -0.39, "bader_charges_e": {"Ru1": 0.11, "C2": -0.21, "C5": 0.08, "C7": 0.01, "C11": -0.08, "C12": -0.11, "C14": -0.12, "C16": -0.07, "C17": 0.01, "C21": -0.11, "C23": -0.11}, "work_function_eV": {"clean": 4.87, "with_it": 4.17}, "d_band_centre_of_the_bonded_atoms_when_clean_eV": -1.43, "largest_move_of_a_slab_atom_Å": 0.1, "wavenumbers_cm-1": "45 73 77 122 125 152 166 169 198 218 254 281 288 305 331 339 393 419 435 455 484 556 581 584 618 686 747 747 798 842 852 869 932 946 952 959 987 1025 1049 1071 1095 1121 1148 1168 1231 1247 1278 1315 1336 1343 1350 1368 1389 1407 1421 1435 1438 1444 1459 2775 2821 2881 2908 2915 2946 2980 2984 3007 3034 3052 3054 3080", "poses_and_their_eV_above_it_on_the_structures_mesh": [["Ru to 5 Ru; C to 1 Ru (×5)", 0.0], ["Ru to 5 Ru; C to 1 Ru (×5)", 0.2], ["Ru to 5 Ru; C to 1 Ru (×6)", 0.24], ["Ru to 5 Ru; C to 1 Ru (×5)", 0.53], ["Ru to 5 Ru; C to 1 Ru (×4)", 0.61]], "structure_Å": "Ru1 0.00 0.00 0.52; C2 3.41 -2.65 1.86; H3 2.35 -2.95 1.76; H4 3.96 -3.49 2.32; C5 3.57 -1.38 2.71; H6 3.15 -1.62 3.72; C7 5.04 -1.01 2.94; H8 5.15 -0.20 3.68; H9 5.54 -0.71 2.00; H10 5.59 -1.89 3.32; C11 2.72 -0.22 2.19; C12 1.29 -0.30 2.41; H13 0.89 -1.24 2.81; C14 0.47 0.87 2.46; H15 -0.50 0.82 2.97; C16 1.03 2.17 2.16; C17 0.24 3.39 2.57; H18 -0.82 3.30 2.28; H19 0.28 3.55 3.66; H20 0.67 4.32 2.12; C21 2.43 2.26 1.89; H22 2.94 3.22 2.03; C23 3.26 1.06 1.87; H24 4.34 1.21 1.94; Ru(s) -0.57 1.29 -1.53; Ru(s) 0.81 -1.25 -1.52; Ru(s) -1.88 -1.06 -0.67; Ru(s) 1.43 2.28 -0.09; Ru(s) 2.72 -0.10 -0.06; Ru(s) 4.11 -2.42 -0.10"}, "run_times": ["a search for a fragment's poses with the learned potential PET-MAD (124 atoms): 1,429 s on 16 vCPUs (AMD EPYC).", "relaxations with a learned potential, and not DFT (124 atoms): 34 s on one shared H100.", "rev-vdW-DF2 relaxation of a slab, 6 runs (100 to 124 atoms): 60 to 2,222 s each on 16 vCPUs (AMD EPYC, Intel Xeon).", "rev-vdW-DF2 single point on a slab, with a search for lower electronic states, 3 runs (100 to 124 atoms): 44 to 1,628 s each on 16 vCPUs (AMD EPYC, Intel Xeon).", "r²SCAN+rVV10 single point on a slab, with a search for lower electronic states, 2 runs (100 to 124 atoms): 226 to 424 s each on 16 vCPUs (AMD EPYC).", "optB88-vdW single point on a slab, with a search for lower electronic states, 2 runs (100 to 124 atoms): 54 to 118 s each on 16 vCPUs (AMD EPYC, Intel Xeon).", "RPBE single point on a slab, with a search for lower electronic states, 2 runs (100 to 124 atoms): 59 to 91 s each on 16 vCPUs (Intel Xeon).", "rev-vdW-DF2 force constants of an adsorbate by finite differences in the DFT code, 4 runs (124 atoms): 1,350 to 5,121 s each on 16 vCPUs (AMD EPYC, Intel Xeon)."]}